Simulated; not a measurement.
{"title": "The resistivity that dilute In adds to Mo", "method": "Plane-wave PAW DFT in our DFT code, at 570 eV with a Fermi–Dirac smearing of 0.1 eV. In a small cell of 64 sites, r²SCAN relaxed each defect from one or more shaken starts with no symmetry, and the lowest end was searched for lower electronic and magnetic states in each functional but LAK, which is run without spin, and only where r²SCAN finds no moment. A moment that gains under 0.01 eV is dropped. That form, and up to two within 0.2 eV of it, were then relaxed with their symmetry held in a large cell of 216 sites at the crystal's own lattice, which chose between them. The resistivity is that of a lone defect in the infinite metal, to all orders in the large cell's self-consistent potential (on 4×4×4 k-points), and is averaged over its equivalent sites and orientations. One at.% is one defect for each 100 of the crystal's atoms. PBEsol, RPBE and LAK take the same structure, scaled to their own volume of the crystal. It's the cold, dilute limit, with no phonons, clusters or Kondo effect, and with no spin–orbit coupling unless that is named.", "our tests": "In our r²SCAN tests on about ten symmetric defects in six good metals, a denser mesh or a smearing of 0.04 eV changed the resistivity by at most 2%, and a cell of half the size by at most 4% (or 5% for one very weak scatterer). On 28 impurities' places, about twice as many fresh starts of the same kinds found nothing lower by more than about 0.01 eV, but other kinds of start often did. The functionals' spread is no bound on the error. Where H, B, C, N, O, F, P, S, Cl or Ar stands for a host atom, it was also searched from farther off that site. That found a lower form or pair at about one site in five, as their records say. Other guests had that search only in a few roomy hosts. About 600 of the searched sites also had a wider search in VASP, which led to a still lower form or pair at about 4% of them, so some of the rest probably have one too.", "lab check": "This method passed its lab check on elemental metals. The main method differed from the measured residual resistivities of 67 solutes and vacancies, in 12 elemental metals, by 30% on average, where our limit for passing is 35%. The 6 vacancies were off by a factor of 1.6 on average (5 too high), and the 12 solutes in cobalt by a factor of 1.6 on average (11 too low). The worst was a magnetic solute, too low by a factor of 4.9 in r²SCAN, but within a quarter in three other functionals. The main method differed from 6 less certain values, among them Ru's only two, by a factor of 2.3 on average. We found no measurement for Rh, Ir or a compound.", "host": {"formula": "Mo", "structure": "bcc", "space group": "Im-3m (229)", "a, b and c in r²SCAN, Å": [3.151, 3.151, 3.151]}, "defects": [{"defect": "In on the Mo site", "the added resistivity in the dilute limit, in µΩ·cm per at.%, as a mean over directions": {"r²SCAN": 6.37, "PBEsol": 5.94, "RPBE": 6.19, "LAK": 7.09}, "the methods' range, as % of their mean": 18, "that resistivity from the small cell, in r²SCAN": {"relaxed": 6.17, "with the host's atoms left on their sites": 5.96}, "the relaxed defect, in r²SCAN": {"nearest atoms' distances from it, Å (and those of their sites in the perfect crystal)": ["8 Mo at 2.81 (2.73)", "6 Mo at 3.13 (3.15)"], "largest move of a host atom, Å": 0.08, "swelling of the crystal at a fixed number of sites, Å³, from the stress": 4.0, "Bader charge, e": -0.07}, "search": {"starts": 1}, "doubts": ["Some of these results are doubtful; see the notes after them."], "notes_on_the_results": {"doubts": ["Its r²SCAN energy of formation is about 0.3 eV lower than in the small cell, and so may not have converged."]}}], "series": ["The resistivity of In in place of an atom in conductors for wiring", "The resistivity of foreign atoms on the Mo site of Mo"], "structures, in r²SCAN": {"crystal": {"primitive vectors, Å": [[-1.5755, 1.5755, 1.5755], [1.5755, -1.5755, 1.5755], [1.5755, 1.5755, -1.5755]], "atoms, Å": ["Mo 0 0 0"], "supercell, in primitive vectors": [[6, 0, 0], [0, 6, 0], [0, 0, 6]]}, "In on the Mo site": {"place in the crystal, Å": [0.0, 0.0, 0.0], "nearest atoms, from there": ["In 0 0 0", "Mo 1.621 1.621 -1.621", "Mo -1.621 -1.621 1.621", "Mo 1.621 -1.621 1.621", "Mo -1.621 1.621 -1.621", "Mo -1.621 1.621 1.621", "Mo 1.621 1.621 1.621", "Mo 1.621 -1.621 -1.621", "Mo -1.621 -1.621 -1.621", "Mo 3.129 0 0", "Mo -3.129 0 0", "Mo 0 3.129 0", "Mo 0 0 3.129", "Mo 0 -3.129 0", "Mo 0 0 -3.129", "Mo 0 -3.163 3.163", "Mo 0 3.163 -3.163", "Mo -3.163 0 3.163", "Mo 3.163 3.163 0", "Mo 3.163 0 3.163", "Mo -3.163 3.163 0", "Mo 0 3.163 3.163", "Mo 0 -3.163 -3.163", "Mo 3.163 0 -3.163", "Mo 3.163 -3.163 0", "Mo -3.163 0 -3.163", "Mo -3.163 -3.163 0"]}}, "run_times": ["r²SCAN relaxation of the perfect crystal in our DFT code (1 atoms): 5 s on 8 vCPUs (AMD EPYC).", "r²SCAN relaxations from several starts, without symmetry, in our DFT code (64 atoms): 820 s on 16 vCPUs (Intel Xeon).", "r²SCAN search for lower electronic states in our DFT code (64 atoms): 433 s on 16 vCPUs (AMD EPYC).", "PBEsol stresses of the perfect crystal, for its volume, in our DFT code (1 atoms): 10 s on 8 vCPUs (AMD EPYC).", "PBEsol search for lower electronic states in our DFT code (64 atoms): 190 s on 16 vCPUs (AMD EPYC).", "RPBE stresses of the perfect crystal, for its volume, in our DFT code (1 atoms): 6 s on 8 vCPUs (AMD EPYC).", "RPBE search for lower electronic states in our DFT code (64 atoms): 147 s on 16 vCPUs (AMD EPYC).", "r²SCAN relaxation in our DFT code (216 atoms): 131 s on 16 vCPUs (AMD EPYC).", "r²SCAN residual resistivity in our DFT code, 3 runs (64 to 216 atoms): 32 to 1,498 s each on 16 vCPUs (AMD EPYC, Intel Xeon).", "PBEsol residual resistivity in our DFT code (216 atoms): 1,220 s on 16 vCPUs (Intel Xeon).", "RPBE residual resistivity in our DFT code (216 atoms): 564 s on 16 vCPUs (AMD EPYC).", "LAK stresses of the perfect crystal, for its volume, in our DFT code (1 atoms): 7 s on 8 vCPUs (AMD EPYC).", "LAK residual resistivity in our DFT code, in which at least one calculation stopped for want of memory: 284 s on 16 vCPUs (AMD EPYC).", "LAK residual resistivity in our DFT code (216 atoms): 193 s on 32 vCPUs (AMD EPYC).", "r²SCAN single point on the perfect supercell in our DFT code, 2 runs (64 to 216 atoms): 11 to 58 s each on 16 vCPUs (AMD EPYC).", "PBEsol single point on the perfect supercell in our DFT code (216 atoms): 51 s on 16 vCPUs (AMD EPYC).", "RPBE single point on the perfect supercell in our DFT code (216 atoms): 58 s on 16 vCPUs (AMD EPYC).", "r²SCAN stresses of the perfect crystal, for its volume, in our DFT code (1 atoms): 6 s on 8 vCPUs (AMD EPYC)."]}